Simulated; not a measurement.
{"formula": "Y3Cu4Zn2", "space_group": "C2/m", "property": "optical response and colour of a metal", "method": {"name": "r²SCAN", "program": "dft", "known_error": "In our tests on 21 metals, its reflectance near 633 nm missed the measured one by 4 percentage points in the median, but by 19 to 28 in copper, TiN and AuAl₂, and in an earlier test by 38 in VN."}, "notes": ["The spectrum is that of independent particles, without local fields or spin–orbit coupling. The free electrons' damping isn't calculated, but taken as 0.1 eV. The transitions between bands are smeared by 0.1 eV, and their lifetimes, which would smooth peaks and dips, are left out.", "A reflectance is a flat surface's at normal incidence, and the colour is that of its mirror reflection in daylight. They and ε are means over polarisations. The film is free-standing and has that mean ε, and the sunlight is AM1.5G. The sphere is far smaller than the wavelength, and a value for a range is a mean over photon energy.", "r²SCAN puts the filled d bands of Cu too high, so any transitions from them begin too low, in a true metal by some tenths of an eV.", "The lowest plasmon is taken as the first energy at which ε₁ rises through zero with an ε₂ under 2, or under 5 if that zero is sharp. The strongest peak of energy loss can lie far higher. Over 8 eV ε₁ often grazes zero, so the plasmon can be many eV wide, and another zero could have counted. Its energy hasn't been tested against measurement."], "structure": {"cell": {"a": 10.395, "b": 4.255, "c": 8.167, "beta": 110.46}, "sites": [["Y", "2a", 0, 0, 0], ["Y", "4i", 0.3419, 0, 0.3241], ["Cu", "4i", 0.066, 0, 0.3993], ["Cu", "4i", 0.2765, 0, 0.9432], ["Zn", "4i", 0.3751, 0, 0.7093]], "relaxed_in": "r²SCAN", "starting_structure": "a calculated one from the Alexandria database"}, "values": {"unscreened_plasma_energy_of_free_electrons_eV": 4.88, "least_unscreened_plasma_energy_over_polarisations_eV": 4.2, "polarisation_of_plasmon_and_onset": "in the direction in which the crystal conducts best", "lowest_plasmon_eV": 12.74, "interband_onset_eV": null, "reflectance_percent": {"450 nm": 43, "550 nm": 74, "633 nm": 79, "650 nm": 79}, "permittivity_at_633_nm": {"ε1": -14, "ε2": 8.3}, "interband_ε2": {"0.5 eV": 72, "0.75 eV": 59, "1 eV": 40, "1.25 eV": 24, "1.5 eV": 18, "2 eV": 7.5, "3 eV": 5.8, "5 eV": 5.2}, "plasmonic_quality_−ε1/ε2_at_633_nm": 1.7, "colour_CIELAB": {"L*": 89, "a*": -5, "b*": 25, "C*": 25}, "sunlight_absorbed_by_an_opaque_piece_percent": 27, "daylight_through_a_10_nm_film_percent": 47, "width_of_hyperbolic_range_eV": 0.0, "absorption_of_a_small_sphere_in_water_um2_per_um3": {"400 to 700 nm": 36, "700 to 1350 nm": 3.2}, "mean_interband_ε2_from_800_to_2500_nm": 40}, "ground_state": {"method": "r²SCAN", "program": "dft", "energy_above_hull_meV_per_atom": 22, "magnetic_order": "none"}, "notes_on_the_results": {"notes": ["The free electrons' plasma energy is 4.88 eV (5.5 along b, 4.9 at 22° from c and 4.2 at 42° from a). The plasmon is given for light polarised in the direction in which the crystal conducts best. That polarisation's ε₁ first rises through zero at 3.72 eV, but with an ε₂ of 5.4 that is too damped to count as a plasmon. The lowest zero that is sharp, or has little loss, is the plasmon at 12.74 eV.", "Up to 8 eV, the mean ε₂ of the transitions between bands has local peaks of 6.3 at 3.4 eV and 6.3 at 5.7 eV. For light polarised in the direction in which the crystal conducts best, the ε₂ of the transitions between bands is already over 1 at 0.3 eV, the lowest energy that is looked at, so no onset is given. A clear window, in which it stays under 1 just above the plasmon, is looked for only where the plasmon lies under 5 eV.", "At 633 nm, by axis, ε is −15 + 6.8i at 12° from c, −15 + 6.3i along b and −12 + 12i at 32° from a. Depending on the polarisation, the reflectance runs from 70 to 83%, a contrast of 13 points.", "Between 0.5 and 5 eV, a small sphere of it in water absorbs with its most prominent peak at 2.62 eV, where its cross-section for each volume is 71 μm² per μm³ and ε is −3.7 + 3.3i for the polarisation that absorbs most. The sphere's plasmon needs ε₁ near −3.5 and a small ε₂.", "From 3.71 eV to 5.70 eV, ε₁ is negative for one polarisation and positive for another. But to count as hyperbolic it has to be larger in size than ε₂ in both, and no such range is 0.05 eV wide. Within that stretch it comes nearest at 5.19 eV, where ε is −0.95 + 4.2i at 49° from c and 1.2 + 5.2i at 28° from a."]}, "run_times": {"this_property": ["r²SCAN single point with independent-particle optics (9 atoms, 400 k-points, 200-point k-mesh for the optics, 134 bands, k·p interpolation between the k-points): 51 s on 16 vCPUs (AMD EPYC)."]}}